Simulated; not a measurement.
{"series": "Ions by the loss of O from RuO2X, in the gas", "what_changes": "the ligand X", "about": "These values are gathered from the members' own records, and the series may have further members that aren't given here. A pair of members is compared in the methods that have both. The methods disagree on it if two put it in opposite orders, each by more than any stated margin, and it's otherwise too close to tell if one is within that margin. Signs are counted likewise. A percentage is null where the mean size is within the margin. Agreement between methods doesn't show that they're right.", "quantities": [{"quantity": "the threshold at 0 K of dissociative attachment, with the electron on what is lost, in eV", "methods_and_checks": ["A threshold is the least energy that an electron has to bring for the parts at rest, with no barrier or resonance calculated, and a negative one means that the step gives out energy. Single points in PySCF, in a triple-zeta basis with diffuse functions (quadruple zeta for CCSD(T)), on ωB97X-D3(BJ) structures, with a shared spin–orbit shift and, unless the value is vertical, zero-point energy. A member may never have been made. Each ion has the lowest form that any start reached. Other isomers weren't searched for, and may lie lower. Thresholds of attachment aren't checked against measurements."], "members": [{"member": "e⁻ + RuO2H → Ru(O)H + O⁻ (X = H)", "note": "ωB97M-V is 0.62 eV from CCSD(T) for this value, so the main value is unsure. CCSD(T) is unsure, since its triples move it by 0.83 eV for this value.", "ωB97M-V": 3.4, "PBE0-D3(BJ)": 3.53, "r²SCAN-D4": 3.92, "B2GP-PLYP-D3(BJ)": 4.16, "CCSD(T)": 4.02}, {"member": "e⁻ + RuO2F → RuOF + O⁻ (X = F)", "note": "The methods disagree on the spin of RuOF: the quartet is lower in r²SCAN-D4, by up to 0.03 eV. The relaxed RuOF is taken as the doublet in every method. ωB97M-V is 0.61 eV from CCSD(T) for this value, so the main value is unsure. Its own record has more doubts.", "ωB97M-V": 2.82, "PBE0-D3(BJ)": 3.24, "r²SCAN-D4": 3.87, "B2GP-PLYP-D3(BJ)": 3.7, "CCSD(T)": 3.43}, {"member": "e⁻ + RuO2Br → RuOBr + O⁻ (X = Br)", "note": "The methods disagree on the spin of RuOBr: the doublet is lower in ωB97M-V, by up to 0.02 eV. The relaxed RuOBr is taken as the quartet in every method. ωB97M-V is 0.71 eV from CCSD(T) for this value, so the main value is unsure. Its own record has more doubts.", "ωB97M-V": 3.15, "PBE0-D3(BJ)": 3.36, "r²SCAN-D4": 3.86, "B2GP-PLYP-D3(BJ)": 4.08, "CCSD(T)": 3.86}, {"member": "e⁻ + RuO2I → RuOI + O⁻ (X = I)", "note": "ωB97M-V is 0.73 eV from CCSD(T) for this value, so the main value is unsure. CCSD(T) is unsure, since its triples move it by 1.00 eV for this value. Its own record has more doubts.", "ωB97M-V": 3.18, "PBE0-D3(BJ)": 3.4, "r²SCAN-D4": 3.89, "B2GP-PLYP-D3(BJ)": 4.14, "CCSD(T)": 3.91}, {"member": "e⁻ + RuO2(OH) → RuO(OH) + O⁻ (X = OH, hydroxo)", "note": "The methods disagree on the spin of RuO(OH): the quartet is lower in r²SCAN-D4, by up to 0.03 eV. The relaxed RuO(OH) is taken as the doublet in every method. ωB97M-V is 0.57 eV from CCSD(T) for this value, so the main value is unsure. Its own record has more doubts.", "ωB97M-V": 2.9, "PBE0-D3(BJ)": 3.3, "r²SCAN-D4": 3.9, "B2GP-PLYP-D3(BJ)": 3.69, "CCSD(T)": 3.47}], "agreement": {"margin": 0.05, "all methods": {"on_each_member's_sign": {"agree": 5, "disagree": 0}, "on_each_pair's_order": {"agree": 1, "disagree": 0, "too_close_to_tell": 9}}, "PBE0-D3(BJ) against ωB97M-V": {"on_each_member's_sign": {"agree": 5, "disagree": 0}, "on_each_pair's_order": {"agree": 9, "disagree": 0, "too_close_to_tell": 1}, "mean_difference": 0.276, "mean_absolute_difference_as_percent_of_the_mean_size": 8.9, "mean_absolute_difference_in_changes_between_members_as_percent_of_their_mean_size": 53.5}, "r²SCAN-D4 against ωB97M-V": {"on_each_member's_sign": {"agree": 5, "disagree": 0}, "on_each_pair's_order": {"agree": 1, "disagree": 0, "too_close_to_tell": 9}, "mean_difference": 0.798, "mean_absolute_difference_as_percent_of_the_mean_size": 25.8, "mean_absolute_difference_in_changes_between_members_as_percent_of_their_mean_size": 93.8}, "B2GP-PLYP-D3(BJ) against ωB97M-V": {"on_each_member's_sign": {"agree": 5, "disagree": 0}, "on_each_pair's_order": {"agree": 7, "disagree": 0, "too_close_to_tell": 3}, "mean_difference": 0.864, "mean_absolute_difference_as_percent_of_the_mean_size": 28.0, "mean_absolute_difference_in_changes_between_members_as_percent_of_their_mean_size": 37.5}, "CCSD(T) against ωB97M-V": {"on_each_member's_sign": {"agree": 5, "disagree": 0}, "on_each_pair's_order": {"agree": 8, "disagree": 0, "too_close_to_tell": 2}, "mean_difference": 0.648, "mean_absolute_difference_as_percent_of_the_mean_size": 21.0, "mean_absolute_difference_in_changes_between_members_as_percent_of_their_mean_size": 29.2}}}, {"quantity": "the threshold at 0 K of dissociative ionisation, in eV", "methods_and_checks": ["A threshold is the least energy that an electron has to bring for the parts at rest, with no barrier or resonance calculated, and a negative one means that the step gives out energy. Single points in PySCF, in a triple-zeta basis with diffuse functions (quadruple zeta for CCSD(T)), on ωB97X-D3(BJ) structures, with a shared spin–orbit shift and, unless the value is vertical, zero-point energy. A member may never have been made. Each ion has the lowest form that any start reached. Other isomers weren't searched for, and may lie lower. The check that follows covers only the members that are marked as within it. On 16 measured thresholds of dissociative ionisation (of halomethanes, three hydrides and three carbonyls), ωB97M-V is off by a mean of 0.25 eV (2.1%), which passes the limit of 3% that was set beforehand, as do its trends."], "members": [{"member": "e⁻ + RuO2H → Ru(O)H⁺ + O + 2 e⁻ (X = H)", "note": "ωB97M-V is 0.54 eV from CCSD(T) for this value, so the main value is unsure. CCSD(T) is unsure, since its triples move it by 0.92 eV for this value. Its own record has more doubts.", "ωB97M-V": 13.9, "PBE0-D3(BJ)": 14.07, "r²SCAN-D4": 14.66, "B2GP-PLYP-D3(BJ)": 14.54, "CCSD(T)": 14.44}, {"member": "e⁻ + RuO2F → RuOF⁺ + O + 2 e⁻ (X = F)", "note": "ωB97M-V is 0.53 eV from CCSD(T) for this value, so the main value is unsure. CCSD(T) is unsure, since its triples move it by 0.75 eV for this value.", "ωB97M-V": 13.41, "PBE0-D3(BJ)": 13.77, "r²SCAN-D4": 14.57, "B2GP-PLYP-D3(BJ)": 14.01, "CCSD(T)": 13.95}, {"member": "e⁻ + RuO2Br → RuOBr⁺ + O + 2 e⁻ (X = Br)", "note": "The methods disagree on the spin of RuOBr⁺: the quintet is lower in r²SCAN-D4, by up to 0.07 eV. The relaxed RuOBr⁺ is taken as the singlet in every method. ωB97M-V is 0.49 eV from CCSD(T) for this value, so the main value is unsure. Its own record has more doubts.", "ωB97M-V": 13.61, "PBE0-D3(BJ)": 13.87, "r²SCAN-D4": 14.58, "B2GP-PLYP-D3(BJ)": 14.15, "CCSD(T)": 14.1}, {"member": "e⁻ + RuO2I → RuOI⁺ + O + 2 e⁻ (X = I)", "note": "The methods disagree on the spin of RuOI⁺: the quintet is lower in r²SCAN-D4, by up to 0.09 eV. The relaxed RuOI⁺ is taken as the singlet in every method. ωB97M-V is 0.49 eV from CCSD(T) for this value, so the main value is unsure. Its own record has more doubts.", "ωB97M-V": 13.57, "PBE0-D3(BJ)": 13.72, "r²SCAN-D4": 14.28, "B2GP-PLYP-D3(BJ)": 14.3, "CCSD(T)": 14.06}, {"member": "e⁻ + RuO2(OH) → RuO(OH)⁺ + O + 2 e⁻ (X = OH, hydroxo)", "note": "ωB97M-V is 0.48 eV from CCSD(T) for this value, so the main value is unsure. CCSD(T) is unsure, since its triples move it by 0.66 eV for this value.", "ωB97M-V": 12.75, "PBE0-D3(BJ)": 13.08, "r²SCAN-D4": 13.84, "B2GP-PLYP-D3(BJ)": 13.27, "CCSD(T)": 13.23}], "agreement": {"margin": 0.05, "all methods": {"on_each_member's_sign": {"agree": 5, "disagree": 0}, "on_each_pair's_order": {"agree": 7, "disagree": 2, "too_close_to_tell": 1}}, "PBE0-D3(BJ) against ωB97M-V": {"on_each_member's_sign": {"agree": 5, "disagree": 0}, "on_each_pair's_order": {"agree": 8, "disagree": 0, "too_close_to_tell": 2}, "mean_difference": 0.254, "mean_absolute_difference_as_percent_of_the_mean_size": 1.9, "mean_absolute_difference_in_changes_between_members_as_percent_of_their_mean_size": 23.2}, "r²SCAN-D4 against ωB97M-V": {"on_each_member's_sign": {"agree": 5, "disagree": 0}, "on_each_pair's_order": {"agree": 7, "disagree": 1, "too_close_to_tell": 2}, "mean_difference": 0.938, "mean_absolute_difference_as_percent_of_the_mean_size": 7.0, "mean_absolute_difference_in_changes_between_members_as_percent_of_their_mean_size": 49.2}, "B2GP-PLYP-D3(BJ) against ωB97M-V": {"on_each_member's_sign": {"agree": 5, "disagree": 0}, "on_each_pair's_order": {"agree": 9, "disagree": 0, "too_close_to_tell": 1}, "mean_difference": 0.606, "mean_absolute_difference_as_percent_of_the_mean_size": 4.5, "mean_absolute_difference_in_changes_between_members_as_percent_of_their_mean_size": 20.8}, "CCSD(T) against ωB97M-V": {"on_each_member's_sign": {"agree": 5, "disagree": 0}, "on_each_pair's_order": {"agree": 9, "disagree": 0, "too_close_to_tell": 1}, "mean_difference": 0.508, "mean_absolute_difference_as_percent_of_the_mean_size": 3.8, "mean_absolute_difference_in_changes_between_members_as_percent_of_their_mean_size": 6.8}}}, {"quantity": "the threshold at 0 K of dissociative attachment, with the electron on what remains, in eV", "methods_and_checks": ["A threshold is the least energy that an electron has to bring for the parts at rest, with no barrier or resonance calculated, and a negative one means that the step gives out energy. Single points in PySCF, in a triple-zeta basis with diffuse functions (quadruple zeta for CCSD(T)), on ωB97X-D3(BJ) structures, with a shared spin–orbit shift and, unless the value is vertical, zero-point energy. A member may never have been made. Each ion has the lowest form that any start reached. Other isomers weren't searched for, and may lie lower. Thresholds of attachment aren't checked against measurements."], "members": [{"member": "e⁻ + RuO2H → Ru(O)H⁻ + O (X = H)", "note": "ωB97M-V is 0.47 eV from CCSD(T) for this value, so the main value is unsure. CCSD(T) is unsure, since its triples move it by 0.80 eV for this value. Its own record has more doubts.", "ωB97M-V": 3.5, "PBE0-D3(BJ)": 3.62, "r²SCAN-D4": 4.08, "B2GP-PLYP-D3(BJ)": 4.36, "CCSD(T)": 3.97}, {"member": "e⁻ + RuO2F → RuOF⁻ + O (X = F)", "note": "The methods disagree on the spin of RuOF⁻: in CCSD(T) the singlet, at the neutral's structure, is 0.15 eV below the relaxed quintet that is given, in electronic energy. The methods disagree on the spin of RuOF⁻: the singlet is lower in ωB97M-V, by up to 0.02 eV. The relaxed RuOF⁻ is taken as the quintet in every method. ωB97M-V is 0.57 eV from CCSD(T) for this value, so the main value is unsure. Its own record has more doubts.", "ωB97M-V": 2.36, "PBE0-D3(BJ)": 2.47, "r²SCAN-D4": 3.21, "B2GP-PLYP-D3(BJ)": 3.19, "CCSD(T)": 2.93}, {"member": "e⁻ + RuO2Br → RuOBr⁻ + O (X = Br)", "note": "ωB97M-V is 0.65 eV from CCSD(T) for this value, so the main value is unsure. CCSD(T) is unsure, since its triples move it by 1.27 eV for this value.", "ωB97M-V": 2.05, "PBE0-D3(BJ)": 2.24, "r²SCAN-D4": 2.96, "B2GP-PLYP-D3(BJ)": 3.04, "CCSD(T)": 2.7}, {"member": "e⁻ + RuO2I → RuOI⁻ + O (X = I)", "note": "ωB97M-V is 0.72 eV from CCSD(T) for this value, so the main value is unsure. CCSD(T) is unsure, since its triples move it by 1.28 eV for this value.", "ωB97M-V": 1.99, "PBE0-D3(BJ)": 2.22, "r²SCAN-D4": 2.94, "B2GP-PLYP-D3(BJ)": 3.06, "CCSD(T)": 2.71}, {"member": "e⁻ + RuO2(OH) → RuO(OH)⁻ + O (X = OH, hydroxo)", "note": "The methods disagree on the spin of RuO(OH)⁻: the quintet is lower in PBE0-D3(BJ), by up to 0.03 eV. The relaxed RuO(OH)⁻ is taken as the singlet in every method. The methods disagree on the spin of RuO(OH)⁻: the triplet is lower in r²SCAN-D4, by up to 0.08 eV. The relaxed RuO(OH)⁻ is taken as the singlet in every method. Its own record has more doubts.", "ωB97M-V": 2.82, "PBE0-D3(BJ)": 3.17, "r²SCAN-D4": 3.82, "B2GP-PLYP-D3(BJ)": 3.43, "CCSD(T)": 3.09}], "agreement": {"margin": 0.05, "all methods": {"on_each_member's_sign": {"agree": 5, "disagree": 0}, "on_each_pair's_order": {"agree": 9, "disagree": 0, "too_close_to_tell": 1}}, "PBE0-D3(BJ) against ωB97M-V": {"on_each_member's_sign": {"agree": 5, "disagree": 0}, "on_each_pair's_order": {"agree": 9, "disagree": 0, "too_close_to_tell": 1}, "mean_difference": 0.2, "mean_absolute_difference_as_percent_of_the_mean_size": 7.9, "mean_absolute_difference_in_changes_between_members_as_percent_of_their_mean_size": 15.6}, "r²SCAN-D4 against ωB97M-V": {"on_each_member's_sign": {"agree": 5, "disagree": 0}, "on_each_pair's_order": {"agree": 9, "disagree": 0, "too_close_to_tell": 1}, "mean_difference": 0.858, "mean_absolute_difference_as_percent_of_the_mean_size": 33.7, "mean_absolute_difference_in_changes_between_members_as_percent_of_their_mean_size": 24.8}, "B2GP-PLYP-D3(BJ) against ωB97M-V": {"on_each_member's_sign": {"agree": 5, "disagree": 0}, "on_each_pair's_order": {"agree": 9, "disagree": 0, "too_close_to_tell": 1}, "mean_difference": 0.872, "mean_absolute_difference_as_percent_of_the_mean_size": 34.3, "mean_absolute_difference_in_changes_between_members_as_percent_of_their_mean_size": 28.5}, "CCSD(T) against ωB97M-V": {"on_each_member's_sign": {"agree": 5, "disagree": 0}, "on_each_pair's_order": {"agree": 9, "disagree": 0, "too_close_to_tell": 1}, "mean_difference": 0.536, "mean_absolute_difference_as_percent_of_the_mean_size": 21.1, "mean_absolute_difference_in_changes_between_members_as_percent_of_their_mean_size": 28.5}}}]}